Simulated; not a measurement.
{"formula": "Cu2HgSiSe2S2", "space_group": "Fmm2", "property": "point defect", "of": {"defect": "F on Se's site"}, "method": {"name": "HSE06 supercell at one k-point, with the atoms held where r²SCAN left them after a search in PBEsol, and corrected for its size", "program": "VASP 6.6.1, with our DFT code for the band gap and the permittivities, and pydefect 0.10.1 for the correction"}, "notes": ["Only the nearest neighbours are listed, so longer bonds may be left out.", "A shallow level's depth isn't the hybrid's own, since the model takes its mass and permittivity from the study in r²SCAN.", "The remaining notes are on the crystal's structure and ground state.", "r²SCAN puts Cu's and Ag's filled d levels too high, so such a compound's gap is typically 0.6 to 1.1 eV too narrow, and can close."], "caution": "Some of these results are doubtful; see the notes after them.", "structure": {"cell": {"a": 7.92, "b": 7.962, "c": 10.574}, "sites": [["Cu", "8b", 0.25, 0.25, 0], ["Hg", "4a", 0, 0, 0.2376], ["Si", "4a", 0, 0, 0.7272], ["Se", "8c", 0, 0.2195, 0.8681], ["S", "8d", 0.2167, 0, 0.6043]], "relaxed_in": "r²SCAN", "starting_structure": "a calculated one from the Open Quantum Materials Database"}, "values": {"host_band_gap_eV": 1.32, "stable_charges": [1, 0], "transition_levels": [{"charges": "+1/0", "above_valence_band_eV": 1.3, "below_conduction_band_eV": 0.01, "kind": "shallow donor"}]}, "ground_state": {"method": "r²SCAN", "program": "our DFT code", "energy_above_hull_meV_per_atom": 23, "magnetic_order": "none"}, "notes_on_the_results": {"notes": ["Charges from +1 to −1 were calculated, in a supercell of 48 atoms whose images lie 10.3 Å apart. There, at one mean-value k-point, away from Γ, VASP relaxed eleven defect structures with PBEsol, and then, with r²SCAN, the best at each charge that the defect held. A relaxation stops, often at its first step in the second functional, once it is predicted to gain under 4 meV more in the first or 8 meV in the second, and that gain is counted. One that runs out of steps may have up to 50 meV left. The size correction (after Kumagai and Oba) uses a static permittivity of 10.9 to 17.2 by axis, from our DFT code's perturbation theory with r²SCAN. That functional gives this crystal a direct gap of only 0.53 eV, so the permittivity is a rough one, from a coarse k-mesh that avoids the points of high symmetry.", "VASP then ran HSE06 on two of the defect's structures and on the perfect cell, with the atoms held. Those are the states that were stable in r²SCAN or might become so, and the hybrid hasn't tested any other charge. The valence-band top is the perfect cell's highest level, moved by r²SCAN's step from its k-point to the true top, and the gap of 1.3 eV is HSE06's by our DFT code. These values leave out spin–orbit coupling, which hardly changes the ground state's gap.", "As the Fermi level rises through the gap, the defect's charge goes from +1 to 0. (+1/0) is shallow: no deeper state of its electron was found, and a hydrogen-like model with a calculated band mass of 0.17 free-electron masses binds it by roughly 0.012 eV. No negative state was found to be stable in the gap (though the crossing (+1/−1) lies only 0.10 eV inside the conduction band).", "Counting from the valence-band top, the study from r²SCAN's energies, in the same gap, has (+1/−1) at 1.30 eV.", "At a charge of +1, it has 1 Si at 1.61 Å, where Se had 1 Si at 2.30 Å, 2 Cu at 2.43 Å and 1 Hg at 2.63 Å (of which 2 Cu are now 3.51 to 3.55 Å away and 1 Hg is now 3.17 Å away), and lies 0.8 Å off the site."], "on_the_method": {"known_error": "Twenty donors' levels were 0.13 eV from measured ones on average, but the eight deeper than 0.1 eV were 0.3 off and the worst 1.2."}}, "run_times": {"this_property": ["Our DFT code, r²SCAN single point (8 atoms, 4×4×4 k-mesh): 5 s on 4 vCPUs (AMD EPYC).", "Our DFT code, HSE06 single point with band energies (8 atoms, 5×5×5 k-mesh, bands at 2 k-points): 83 s on 16 vCPUs (AMD EPYC).", "Our DFT code, r²SCAN single point with band energies (8 atoms, 5×5×5 k-mesh, bands at 4 k-points): 11 s on 4 vCPUs (AMD EPYC).", "Our DFT code, r²SCAN DFPT permittivity and Born charges with their ground state (8 atoms, 4×4×4 k-mesh): 7.1 min on 4 vCPUs (AMD EPYC).", "Our DFT code, r²SCAN DFPT Γ-point phonons with their ground state (8 atoms, 4×4×4 k-mesh): 27 s on 16 vCPUs (AMD EPYC).", "pydefect, finite-size charge corrections, 12 runs: 2 to 4 s each on 4 vCPUs (AMD EPYC), summing to 27 s.", "Its runs, timed or not, include those on the perfect crystal, and the semilocal search for the defect's structures."]}}